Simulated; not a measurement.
{"formula": "H4B2O4", "space_group": "P2_1/c", "property": "relaxed structure and formation energy", "method": {"name": "r²SCAN+rVV10", "program": "dft", "known_error": "On molecular and organic crystals with hydrogen in our tests, none with a Hubbard U, it put 14 formation energies 0.1 eV per atom below their measured enthalpies, and made volumes 5% too small, on average. Its competing phases and elements may have used any of our builds. Put on one zero, their energies agreed within 0.13 meV per atom in nine of ten, but about one magnetic run in fifty ended in another state."}, "notes": ["The hull is built from a list of measured and predicted phases of these elements, in the same method. Most of those were relaxed by a learned potential and then loosely by DFT, which in a few left the potential's cell as it was.", "The formation energy leaves out zero-point energy, which matters with so much hydrogen.", "The cohesive energy is relative to free atoms, and not to free molecules.", "A label such as H1 counts that element's sites, in the structure's order.", "In a crystal of molecules, the gap in r²SCAN+rVV10 was typically 35 to 45% narrower than by G₀W₀ in our tests."], "caution": "Some of these results are doubtful; see the notes after them.", "values": {"formation_energy_eV_per_atom": -1.444, "energy_above_hull_meV_per_atom": 187, "cohesive_energy_eV_per_atom": 4.78, "band_gap_eV": 5.17, "gap_is_direct": false, "least_direct_gap_eV": 5.19, "density_g_per_cm3": 1.78, "volume_Å3_per_atom": 8.38, "magnetic_order": "none", "dimensions_of_bonding": 0, "is_polar": false, "nearest_neighbours_Å": {"H–O": 0.98, "B–O": 1.37}, "neighbours": {"H1 and H2": "1 O at 0.98 Å, facing 1 O at 1.76 to 1.77 Å (O–H···O 161 to 162°)", "H3 and H4": "1 O at 0.99 Å, facing 1 O at 1.69 to 1.70 Å (O–H···O 166°)", "B1 and B2": "2 O at 1.37 Å (116° apart) and 1 B at 1.71 to 1.72 Å", "O1, O2, O3 and O4": "1 H at 0.98 to 0.99 Å and 1 B at 1.37 Å"}, "lowest_mixture_of_other_formulas": [{"formula": "HBO2", "space_group": "P2_1/c", "share_of_atoms": 0.8, "formation_energy_eV_per_atom": -2.038, "structure_is_from": "the Materials Project"}, {"formula": "H2", "space_group": "I4/mmm", "share_of_atoms": 0.2, "formation_energy_eV_per_atom": -0.004, "structure_is_from": "the Materials Project"}], "energy_above_that_mixture_meV_per_atom": 187}, "measured": ["Measured at an unlisted temperature: a = 7.409 Å, b = 7.666 Å, c = 7.042 Å and β = 116.04° (Baber et al., New Journal of Chemistry, 2003; COD 7050579). The relaxed volume is 6.7% smaller. In the measured cell, the relaxed fractional coordinates put every atom but H within 0.06 Å of its measured place, and every H within 0.18 Å. A measured place of H is often rough, above all where it was found with X-rays, which hardly see H and put it too near the atom that it is bonded to.", "Measured on B2(OH)4 (phase not stated): formation enthalpy -1410 kJ/mol (single crystal, 298.15 K, solution reaction calorimetry).", "Measured on B2(OH)4 (phase not stated): formation enthalpy -1410 kJ/mol, or -1.461 eV/atom (single crystal, 298.15 K, solution reaction calorimetry).", "Measured: volume 8.98 Å³/atom (273 K, diffraction)."], "structure": {"cell": {"a": 7.065, "b": 7.616, "c": 6.786, "beta": 113.33}, "sites": [["H", "4e", 0.0671, 0.2006, 0.0598], ["H", "4e", 0.2038, 0.5655, 0.6979], ["H", "4e", 0.3318, 0.6195, 0.3494], ["H", "4e", 0.3795, 0.1602, 0.8818], ["B", "4e", 0.0787, 0.5767, 0.0863], ["B", "4e", 0.4249, 0.0823, 0.4221], ["O", "4e", 0.0525, 0.7453, 0.5624], ["O", "4e", 0.2474, 0.0556, 0.2429], ["O", "4e", 0.2478, 0.5224, 0.2607], ["O", "4e", 0.4785, 0.2465, 0.9762]], "relaxed_in": "r²SCAN+rVV10", "before_relaxation": {"source": "a measured one from the Crystallography Open Database", "space_group": "P2_1/c", "cell": {"a": 7.409, "b": 7.666, "c": 7.042, "beta": 116.04}, "sites": [["H", "4e", 0.048, 0.211, 0.042], ["H", "4e", 0.208, 0.546, 0.708], ["H", "4e", 0.328, 0.605, 0.334], ["H", "4e", 0.392, 0.176, 0.901], ["B", "4e", 0.08, 0.5763, 0.0839], ["B", "4e", 0.4235, 0.0816, 0.4243], ["O", "4e", 0.0537, 0.7468, 0.5591], ["O", "4e", 0.2462, 0.0551, 0.2479], ["O", "4e", 0.2498, 0.5226, 0.2543], ["O", "4e", 0.4758, 0.2485, 0.9797]]}}, "notes_on_the_results": {"notes": ["DFT reaches this structure both by itself and after a learned potential has taken the relaxation's first steps. No distortion of lower symmetry was looked for, except any that an order of spins or orbitals brings, so the crystal may be unstable against one.", "Its volume ends 7% smaller than in the measured structure from which it began. The calculation leaves out thermal and zero-point expansion.", "The strongest bonds, judged by their lengths, form separate H₄B₂O₄ groups, and the shortest contact between those is H–O at 1.69 Å. Between atoms other than H it is O–O at 2.66 Å.", "The formation energy is relative to H₂ molecules, α-rhombohedral B and O₂ molecules.", "Learned potentials relaxed some other structures of this formula and put them higher, and DFT didn't calculate them, so one may still be lower.", "The relaxed crystal is itself among the listed phases, one from the Materials Project, and the Materials Project or the COD lists a sample in its space group.", "No moments survive from a start with parallel spins.", "The band gap is indirect, from a point near k = (0.17, 0, −0.38) to Γ. The least direct gap lies at Γ. Here k is in the reciprocal axes of the conventional cell."]}, "run_times": {"relaxation_and_ground_state": ["The learned potential PET-MAD, first guess at the structure, which DFT may not use (40 atoms): 18 s on 4 vCPUs (AMD EPYC).", "r²SCAN+rVV10 single point, 2 runs (40 atoms, 36 k-points, spin-polarised): 5 s each on 16 vCPUs (AMD EPYC).", "r²SCAN+rVV10 relaxation, 4 runs (40 atoms): from 5 s (16 k-points, 8 steps) to 10 s (120 k-points, 2 steps) on 16 vCPUs (AMD EPYC), summing to 29 s.", "r²SCAN+rVV10 single point with band energies, 2 runs (40 atoms, 36 k-points): 5 s (bands at 15 k-points) and 8 s (bands at 89 k-points) on 16 vCPUs (AMD EPYC).", "Together these used 15 vCPU-minutes."]}}